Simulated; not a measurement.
{"formula": "LiAcO(TeO3)", "space_group": "P2_1/m", "property": "effective masses", "method": {"name": "r²SCAN without spin–orbit coupling or phonons, as the bare bands' conductivity masses, averaged over each edge's carriers at 300 K", "program": "The DFT code and BoltzTraP2 26.3.1", "known_error": "We have no test on bands as narrow as its electrons', whose masses depend strongly on the functional, and whose real carriers often hop as small polarons, while in our tests the holes' masses of nine semiconductors were 13% off HSE06's."}, "notes": ["A carrier's mass is the harmonic mean over directions.", "The distance to the next band is the least at one k-point, among the states within 0.1 eV of the edge.", "Coordinates of k are in the reciprocal axes of the conventional cell.", "The remaining notes are on the crystal's structure and ground state.", "The gap in r²SCAN is typically 20 to 30% too narrow, by our tests."], "values": {"electron_mass_mₑ": 4.0, "electron_masses_by_direction_mₑ": {"along b": 2.9, "at 4° from [101]": 4.3, "at 10° from [10−1]": 6.2}, "electron_density_of_states_mass_mₑ": 9.0, "effective_density_of_conduction_states_at_300_K_per_cm3": 6.8e+20, "conduction_bottom_at": "near k = (0.43, 0.03, −0.39)", "distance_to_the_next_conduction_band_eV": 0.3, "hole_mass_mₑ": 1.6, "hole_masses_by_direction_mₑ": {"at 2° from [101]": 0.57, "at 12° from [10−1]": 12, "along b": 14}, "hole_density_of_states_mass_mₑ": 7.4, "effective_density_of_valence_states_at_300_K_per_cm3": 5e+20, "valence_top_at": "near k = (0.41, 0.28, 0.1)", "distance_to_the_next_valence_band_eV": 0.0}, "structure": {"cell": {"a": 5.731, "b": 5.69, "c": 7.195, "beta": 112.52}, "sites": [["Li", "2e", 0.1287, 0.25, 0.221], ["Ac", "2e", 0.7402, 0.25, 0.4717], ["Te", "2e", 0.5046, 0.25, 0.862], ["O", "2e", 0.1896, 0.25, 0.5353], ["O", "2e", 0.7738, 0.25, 0.1262], ["O", "4f", 0.3557, 0.5102, 0.2463]], "relaxed_in": "r²SCAN", "starting_structure": "a calculated one from the Alexandria database"}, "ground_state": {"method": "r²SCAN", "program": "dft", "energy_above_hull_meV_per_atom": 64, "magnetic_order": "none"}, "run_times": {"this_property": ["r²SCAN single point with band energies, 5 runs (14 atoms, 48 k-points): from 18 s (bands at 77 k-points) to 30 s (bands at 320 k-points) on 16 vCPUs (Intel Xeon), summing to 1.9 min.", "r²SCAN single point with band energies (14 atoms, 48 k-points, bands at 2 k-points): 23 s on 4 vCPUs (Intel Xeon).", "BoltzTraP2, band interpolation and Boltzmann transport (14 atoms, 4 bands, 590 irreducible k-points): 6 s on 4 vCPUs (Intel Xeon).", "Together these used 33 vCPU-minutes."]}}